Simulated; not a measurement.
{"fragment": "CH3NCH2", "formula": "C2H5N", "covered_by": "Si*, 24 in the cell, or 17.7 a nm²", "face": "Mo₃Si(110)", "about": "Part of a network of reactions for the thermal atomic layer deposition of Mo3Si on itself. The slab was cut from the crystal at rev-vdW-DF2's lattice (a = 4.891 Å), and is 6.7 Å thick, with its lowest 44% of atoms held and Si outermost. In rev-vdW-DF2 it had the lowest surface energy of 15 endings of 5 low-index faces that aren't polar, each in its smallest cell, at chemical potentials midway between those of the film's equilibria with its two neighbouring solids. In rev-vdW-DF2's tests of this slab with Cl, CO and an adatom, a finer k-mesh than the energies' moved an energy of adsorption by up to 0.008 eV (0.5%), a wider cell (where the site was the same) by 0.005 eV (0.3%), and more held layers by 0.05 eV (3.1%), where the percentages are of those energies' mean size.", "method": "Plane-wave PAW DFT in our DFT code. rev-vdW-DF2 made the structures and vibrations, from starts that learned potentials proposed, and r²SCAN+rVV10, optB88-vdW and RPBE are single points on those structures. optB88-vdW is close kin to rev-vdW-DF2, so their agreement shows little. RPBE has no dispersion, so it binds large fragments too weakly, to the slab and to each other. A star marks what is adsorbed. Energies are electronic, with no zero-point energy unless they say so. PET-MAD ran with D3 dispersion. The slab is Mo48Si24, with its lowest 32 atoms held, in a cell of 1.35 nm² by 25 Å, with a dipole correction. Its k-mesh is 2×2 shifted for structures and 3×3 shifted for energies, which are extrapolated from a Gaussian smearing of 0.2 eV. Each energy had a search for lower electronic states. rev-vdW-DF2's also tested for a magnet, and the other methods have spin only where it found one. In a bond or a structure the slab's atoms are marked (s) and the layer's (l), and z is from the slab's highest atom under the layer alone. Atoms count as bonded within 1.22 times the sum of their covalent radii plus 0.1 Å, and hollows of different stacking aren't told apart. Wavenumbers are with the slab held still, so by the reduced mass the stretch of a bond to one of its atoms is too low, by up to about half where that atom is much the lighter. The layer is held still too, so the stretch of a heavy atom's bond to one of its light atoms can be several times too low. The layer serves as the surface. Its atoms stay near their places in the lowest arrangement found in which all touch the slab, and none of the slab's moves by over about 1.8 Å. Each energy is taken against that layer alone. Whatever the equation names is added to the whole layer. Whether such a layer would form, or last at a process's temperature, isn't tested here.", "the_layer_alone_in_rev-vdW-DF2": {"copies_by_their_bonds": {"Si to 1 Si": 7, "Si to 3 Mo and 2 Si": 5, "Si to 2 Mo and 2 Si": 4, "Si to 1 Mo": 3, "Si to 2 Mo and 1 Si": 2, "Si to 3 Mo and 1 Si": 2, "Si to 3 Mo and 3 Si": 1}, "contacts_of_bonding_length_between_copies": {"Si–Si": 40}}, "known_errors": ["Against 9 binding energies of H, O and small molecules on Ru, Rh and Ir, derived from measurements, the mean absolute error was 0.33 eV (29% of the mean size) in rev-vdW-DF2, 0.49 (43%) in r²SCAN+rVV10, 0.33 (29%) in optB88-vdW and 0.29 (25%) in RPBE. In rev-vdW-DF2, all of them were too strong. RPBE's error is mostly that of NH₃ and two alkanes, which it binds too weakly or not at all. In rev-vdW-DF2, 7 differences between them of over 0.2 eV (0.61 on average) were 25% off, and 100% had the right sign. So rev-vdW-DF2 missed our pass mark (0.2 eV and 25%, with differences under 50% off and 85% right in sign). Trends between faces are barely tested. No measured case had a halogen, a precursor or a large ligand, or was on Mo or a compound.", "That check is of clean faces. Among spectators only two values were checked, water's binding among O on Ru and CO's barrier to burning among O on Rh (with 0.44 of a layer, against the measured 0.5), and the mean absolute error was 0.18 eV (20% of the mean size) in rev-vdW-DF2, 0.33 (37%) in r²SCAN+rVV10, 0.18 (21%) in optB88-vdW and 0.27 (30%) in RPBE. These are too few for a pass.", "A lower arrangement may exist. A fragment that is no step's reactant has seldom had such a start.", "Of 161 random states and tops on covered faces, a search twice as long from another seed found one lower by over 0.1 eV for 29 (18%), by 1.12 eV at most, and only a higher one for 25. It found one for 1 of the 2 that had none.", "In 14 random cases with no spin in the narrower cells, VASP's r²SCAN+rVV10 gave the saddles' heights over their two ends within 0.008 eV of this program's on average (1.0% of their mean size), and 0.04 eV at worst."], "search": "The learned potential PET-MAD relaxed 112 starts, and then 64 changes to the lowest. Another learned potential relaxed the lowest again, with more starts. DFT relaxed 5 of the proposed structures.", "reaction": "CH3NCH2(g) → CH3NCH2*", "its_energy_eV": {"covered": {"rev-vdW-DF2": -2.07, "r²SCAN+rVV10": -2.39, "optB88-vdW": -2.06, "RPBE": -1.27, "range": "1.12 eV, 58% of their mean size (0.33 eV without RPBE)", "signs": "agree"}, "clean": {"rev-vdW-DF2": -1.68, "r²SCAN+rVV10": -1.74, "optB88-vdW": -1.66, "RPBE": -0.68}}, "rise_from_the_clean_face_eV": {"rev-vdW-DF2": -0.39, "r²SCAN+rVV10": -0.65, "optB88-vdW": -0.39, "RPBE": -0.58, "range": "0.26 eV, 52% of their mean size (0.26 eV without RPBE)", "signs": "agree"}, "in_rev-vdW-DF2": {"bonded": "C to 1 Si; N to 1 Si", "bonded_on_the_clean_face": "C to 1 Mo; N to 1 Mo and 1 Si", "bonds_to_the_slab_Å": {"C1–Si(l)": [1.94], "N4–Si(l)": [1.71]}, "own_bonds_Å": {"C1–H2": 1.11, "C1–H3": 1.11, "C1–N4": 1.46, "N4–C5": 1.46, "C5–H6": 1.1, "C5–H7": 1.1, "C5–H8": 1.1}, "bader_charge_e": -1.33, "bader_charges_e": {"C1": -0.31, "H2": 0.02, "H3": 0.03, "N4": -1.45, "C5": 0.35, "H6": 0.01, "H7": 0.01, "H8": 0.01}, "work_function_eV": {"the_layer_alone": 4.65, "with_it": 4.31}, "structure_Å": "C1 0.00 0.00 3.96; H2 0.31 0.84 4.62; H3 -0.90 -0.46 4.41; N4 1.04 -1.02 3.85; C5 1.05 -2.02 4.91; H6 1.21 -1.54 5.90; H7 1.87 -2.74 4.74; H8 0.10 -2.57 4.94; Si(l) -0.71 0.75 2.32; Si(l) 2.09 -0.98 2.50"}, "run_times": ["a search for a fragment's layers with the learned potential PET-MAD (104 atoms): 2,033 s on 16 vCPUs (AMD EPYC).", "anneals by molecular dynamics, and relaxations with a learned potential, and not DFT (96 atoms): 96 s on one shared H100.", "relaxations with a learned potential, and not DFT, 2 runs (96 to 104 atoms): 3 to 19 s each on one shared H100.", "rev-vdW-DF2 relaxation of a slab in our DFT code, 10 runs (96 to 104 atoms): 106 to 451 s each on 16 vCPUs (AMD EPYC, Intel Xeon).", "rev-vdW-DF2 single point on a slab in our DFT code, with a search for lower electronic states, 4 runs (96 to 104 atoms): 51 to 803 s each on 16 vCPUs (AMD EPYC, Intel Xeon).", "a search for a fragment's poses with the learned potential PET-MAD (104 atoms): 891 s on 16 vCPUs (Intel Xeon).", "r²SCAN+rVV10 single point on a slab in our DFT code, with a search for lower electronic states, 2 runs (96 to 104 atoms): 280 to 347 s each on 16 vCPUs (AMD EPYC, Intel Xeon).", "optB88-vdW single point on a slab in our DFT code, with a search for lower electronic states, 2 runs (96 to 104 atoms): 88 to 135 s each on 16 vCPUs (AMD EPYC, Intel Xeon).", "RPBE single point on a slab in our DFT code, with a search for lower electronic states, 2 runs (96 to 104 atoms): 48 to 63 s each on 16 vCPUs (AMD EPYC, Intel Xeon).", "rev-vdW-DF2 force constants of an adsorbate by finite differences in our DFT code, 2 runs (104 atoms): 622 to 1,685 s each on 16 vCPUs (AMD EPYC, Intel Xeon)."]}